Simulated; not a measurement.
{"formula": "MnSeO4", "space_group": "Cmcm", "property": "electric field gradients and quadrupole couplings", "method": {"name": "r²SCAN+U (U = 1.7 eV on Mn)", "program": "dft", "known_error": "In our tests on 74 crystals, none a known magnet or with a U, 83 quadrupole couplings lay typically 10% from the measured ones, but small ones can be far off, and in four salts with nearly degenerate d orbitals Fe's Mössbauer splittings were mostly 1.6 to 3 times too large."}, "notes": ["The gradients are for atoms at rest. Vzz is the tensor's principal value of largest size. A coupling is the size of eQVzz/h, for the isotope's tabulated quadrupole moment Q (Stone, IAEA, INDC(NDS)-0833, 2021). A site's number counts its element's sites in the structure's order.", "The gradients are those of the magnetic state, whose order, uneven filling of the orbitals or slight distortion can give a site a gradient or an asymmetry that the structure's symmetry forbids. Where it makes a site's atoms differ, the largest is given. An NQR line leaves out the hyperfine field of that order, which would split it.", "The remaining notes are on the crystal's structure and ground state.", "In our tests on oxides of divalent Mn or Ni, the gap in r²SCAN with a U was mostly too narrow, by up to 1.8 eV.", "r²SCAN+U can choose the wrong magnetic order, or give one to a crystal that really has none."], "caution": "Some of these results are doubtful; see the notes after them.", "structure": {"cell": {"a": 5.565, "b": 8.361, "c": 6.816}, "sites": [["Mn", "4a", 0, 0, 0], ["Se", "4c", 0, 0.3539, 0.25], ["O", "8f", 0, 0.2485, 0.0489], ["O", "8g", 0.2436, 0.4706, 0.25]], "relaxed_in": "r²SCAN+U (U = 1.7 eV on Mn)", "starting_structure": "a calculated one from the Materials Project"}, "values": {"sites": {"Mn": {"Vzz_1e21_V_per_m2": -3.68, "asymmetry": 0.3, "Vzz_axis": "towards a neighbouring O", "isotope": "55Mn", "quadrupole_coupling_size_MHz": 29.4, "highest_NQR_line_MHz": 8.66}, "Se": {"Vzz_1e21_V_per_m2": 1.86, "asymmetry": 0.97}, "O1": {"Vzz_1e21_V_per_m2": 18.0, "asymmetry": 0.22, "isotope": "17O", "quadrupole_coupling_size_MHz": 11.1, "highest_NQR_line_MHz": 3.31}, "O2": {"Vzz_1e21_V_per_m2": 17.2, "asymmetry": 0.24, "isotope": "17O", "quadrupole_coupling_size_MHz": 10.7, "highest_NQR_line_MHz": 3.16}}}, "ground_state": {"method": "r²SCAN+U", "program": "dft", "energy_above_hull_meV_per_atom": 60, "magnetic_order": "antiferromagnetic"}, "notes_on_the_results": {"notes": ["By Löwdin's projections, Mn's d orbitals hold 5.18 electrons, and dxy + dx²−y² − (dxz + dyz)/2 − dz² is −0.01, with z along the axis of Vzz. These counts move charge from anions to cations, so they compare only between sites with like neighbours, and to about 0.03 electron. A positive imbalance makes Vzz more positive, but uneven p orbitals, which aren't counted, often outweigh it.", "Where the asymmetry is near 1, Vzz's sign and axis say little."]}, "run_times": {"this_property": ["r²SCAN+U single point with electric field gradients (12 atoms, 240 k-points, spin-polarised): 14 s on 16 vCPUs (AMD EPYC).", "r²SCAN+U single point (12 atoms, 240 k-points, spin-polarised): 18 s on 16 vCPUs (AMD EPYC).", "Together these used 8.5 vCPU-minutes."]}}